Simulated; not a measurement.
{"formula": "Sc2Ni3Pt3", "space_group": "Pmmm", "property": "relaxed structure and formation energy", "method": {"name": "r²SCAN", "program": "our DFT code", "known_error": "On magnetic metals in our tests, it missed measured formation enthalpies by 0.08 eV per atom and volumes by 2% on average. Its competing phases and elements may have used any of our builds. Put on one zero, their energies agreed within 0.13 meV per atom in nine of ten, but about one magnetic run in fifty ended in another state."}, "notes": ["A learned potential took the relaxation's first steps, and DFT finished it. No distortion of lower symmetry was looked for, except any that an order of spins or orbitals brings, so the crystal may be unstable against one.", "The values with spin–orbit coupling rest on a further run, with no atom moved and the spins started along c. All the others leave it out. In our tests on six compounds, our DFT code and VASP differed by 0.01 eV per atom on average in the coupling's effect on the formation energy.", "The hull is built from a list of measured and predicted phases of these elements, in the same method. Most of those were relaxed by a learned potential and then loosely by DFT, which in a few left the potential's cell as it was.", "In our tests the cohesive energies of 22 transition metals missed by 0.4 eV per atom on average, and a compound carries its elements' errors in proportion.", "The states at the Fermi level are averaged over about 0.1 eV.", "A label such as Ni1 counts that element's sites, in the structure's order.", "The formation energy is relative to hcp Sc (ferromagnetic in r²SCAN, unlike the real metal; the moments lower that metal by about 40 meV per Sc atom), ferromagnetic fcc Ni and fcc Pt.", "r²SCAN can give a metal moments that are too large, or that the real one lacks, and can choose the wrong order."], "caution": "Some of these results are doubtful; see the notes after them.", "structure": {"cell": {"a": 3.802, "b": 3.875, "c": 7.709}, "sites": [["Sc", "2q", 0, 0, 0.2445], ["Ni", "1b", 0.5, 0, 0], ["Ni", "1e", 0, 0.5, 0], ["Ni", "1g", 0, 0.5, 0.5], ["Pt", "1d", 0.5, 0, 0.5], ["Pt", "2t", 0.5, 0.5, 0.2389]], "relaxed_in": "r²SCAN", "before_relaxation": {"source": "a guess, made by putting other elements into another crystal's structure, and relaxing or resizing it with learned potentials", "space_group": "Pmmm", "cell": {"a": 3.823, "b": 3.875, "c": 7.684}, "sites": [["Sc", "2q", 0, 0, 0.2432], ["Ni", "1b", 0.5, 0, 0], ["Ni", "1e", 0, 0.5, 0], ["Ni", "1g", 0, 0.5, 0.5], ["Pt", "1d", 0.5, 0, 0.5], ["Pt", "2t", 0.5, 0.5, 0.2393]]}}, "values": {"formation_energy_eV_per_atom": -0.808, "energy_above_hull_meV_per_atom": 2, "cohesive_energy_eV_per_atom": 5.69, "band_gap_eV": 0.0, "states_at_fermi_level_per_eV_per_atom": 0.53, "unenhanced_sommerfeld_coefficient_mJ_per_K2_per_mol_of_atoms": 1.24, "density_g_per_cm3": 12.45, "volume_Å3_per_atom": 14.2, "magnetic_order": "ferromagnetic", "kind_of_order_is_decided_in_this_method": true, "net_moment_μB_per_formula_unit": 1.3, "formation_energy_with_spin_orbit_eV_per_atom": -0.793, "band_gap_with_spin_orbit_eV": 0.0, "states_at_fermi_level_with_spin_orbit_per_eV_per_atom": 0.53, "dimensions_of_bonding": 3, "is_polar": false, "nearest_neighbours_Å": {"Ni–Pt": 2.65, "Sc–Ni": 2.68}, "neighbours": {"Sc": "6 Ni (2 at 2.68, 2 at 2.70 and 2 at 2.76 Å) and 6 Pt (4 at 2.71 and 2 at 2.74 Å) [cuboctahedron]", "Ni1": "4 Pt at 2.67 Å, 4 Sc at 2.68 Å and 4 Ni at 2.71 Å [cuboctahedron]", "Ni2": "4 Pt at 2.65 Å, 4 Sc at 2.70 Å and 4 Ni at 2.71 Å [cuboctahedron]", "Ni3": "8 Pt (4 at 2.71 and 4 at 2.77 Å) and 4 Sc at 2.76 Å [cuboctahedron]", "Pt1": "4 Ni at 2.71 Å, 4 Sc at 2.74 Å and 4 Pt at 2.79 Å [cuboctahedron]", "Pt2": "6 Ni (2 at 2.65, 2 at 2.67 and 2 at 2.77 Å), 4 Sc at 2.71 Å and 2 Pt at 2.79 Å [cuboctahedron]"}, "shortest_distances_of_other_pairs_Å": {"Sc–Sc": 3.77}, "lowest_mixture_of_other_formulas": [{"formula": "Sc2NiPt3", "space_group": "Cmmm", "share_of_atoms": 0.75, "formation_energy_eV_per_atom": -1.08, "structure_is_by_analogy": true}, {"formula": "Ni", "share_of_atoms": 0.25}], "energy_above_that_mixture_meV_per_atom": 2}, "notes_on_the_results": {"notes": ["Learned potentials relaxed some other structures of this formula and put them higher, and DFT didn't calculate them, so one may still be lower.", "The relaxed crystal is itself among the listed phases, one built by analogy with a form of Sc₂Rh₃Pt₃."]}, "run_times": {"relaxation_and_ground_state": ["The learned potential PET-OMat, first guess at the structure, which DFT may not use (8 atoms): 12 s on 4 vCPUs (AMD EPYC).", "Our DFT code, r²SCAN single point, 9 runs (8 atoms): from 13 s (72 k-points, spin-polarised) to 24 s (392 k-points, spin-polarised, light settings) on 4 vCPUs (AMD EPYC), summing to 2.7 min.", "Our DFT code, r²SCAN single point, 10 runs (spin-polarised): from 14 s (8 atoms, 800 k-points) to 57 s (16 atoms, 192 k-points, light settings) on 16 vCPUs (AMD EPYC), summing to 5.5 min.", "Our DFT code, r²SCAN relaxation, 3 runs (spin-polarised, 4 steps): from 20 s (8 atoms, 320 k-points) to 61 s (16 atoms, 400 k-points) on 16 vCPUs (AMD EPYC), summing to 1.7 min.", "Our DFT code, r²SCAN single point, 4 runs (16 atoms, 192 k-points, spin-polarised, light settings): 54 s to 1.7 min each on 16 vCPUs (AMD EPYC), summing to 4.8 min.", "Our DFT code, r²SCAN single point with band energies (8 atoms, 800 k-points, bands at 304 k-points, spin-polarised): 18 s on 16 vCPUs (AMD EPYC).", "Our DFT code, r²SCAN single point with density of states (8 atoms, 160 k-points, 1,280-point k-mesh for the density of states, spin-polarised): 16 s on 16 vCPUs (AMD EPYC).", "Our DFT code, r²SCAN+SOC single point with density of states (8 atoms, 160 k-points, 1,280-point k-mesh for the density of states): 38 s on 16 vCPUs (AMD EPYC).", "Together these used 3.7 vCPU-hours."]}}